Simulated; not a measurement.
{"formula": "CuInTe2", "space_group": "I-42d", "property": "the gap in a hybrid made for molecules, with unscreened exchange at long range", "method": {"name": "a long-range corrected hybrid, starting from the crystal as relaxed in r²SCAN+rVV10", "program": "dft", "settings": {"hybrid": "LC-wPBE"}, "run_in": "LC-ωPBE", "as_run": ["The DFT code calculated the crystal as relaxed in r²SCAN+rVV10, with no atom moved, in LC-ωPBE, which has no exact exchange at short range and 100% at long range, on PBE."], "in_general": "CAM-B3LYP (Yanai et al., 2004) and LC-ωPBE (Vydrov and Scuseria, 2006) lack a crystal's screening. Spin–orbit coupling and zero-point motion are left out. Allowing for those, in our tests CAM-B3LYP's gaps were 1 to 3 eV too wide in semiconductors and main-group oxides, and LC-ωPBE's 4 to 5, reaching 5 and 7 with partly filled d shells. CAM-B3LYP was within about 1 eV in alkali halides and alkaline-earth fluorides. The DFT code gives the levels and the moments. Our own scripts find the band edges, taking levels between the k-mesh's points from a like hybrid of shorter range.", "caveats": ["Spin–orbit coupling, which is left out, may narrow this gap. In our tests on 257 tellurides, pooled over methods from PBE and r²SCAN to hybrids and G₀W₀, it took 0.2 eV off the gap in the median, and up to 0.6."]}, "notes": ["The DFT code calculated the crystal as relaxed in r²SCAN+rVV10, with no atom moved, in LC-ωPBE, which has no exact exchange at short range and 100% at long range, on PBE."], "values": {"band_gap_by_LC-ωPBE_in_eV": 5.23}, "structure": {"cell": {"a": 6.199, "c": 12.415}, "sites": [["Cu", "4a", 0, 0, 0], ["In", "4b", 0, 0, 0.5], ["Te", "8d", 0.2156, 0.25, 0.125]], "relaxed_in": "r²SCAN+rVV10", "starting_structure": "a measured one from the Crystallography Open Database"}, "notes_on_the_results": {"notes": ["Band gap (LC-ωPBE): 5.23 eV, direct, at Γ. Spin–orbit coupling, which is left out, may narrow this gap. In our tests on 257 tellurides, pooled over methods from PBE and r²SCAN to hybrids and G₀W₀, it took 0.2 eV off the gap in the median, and up to 0.6. r²SCAN+rVV10's own gap is 0.46 eV, and direct."]}, "run_times": {"this_calculation": ["LC-ωPBE single point (8 atoms, 75 k-points): 86 s on 16 vCPUs (Intel Xeon).", "The DFT code, double-range-separated hybrid single point with band energies (8 atoms, 75 k-points, bands at 1 k-point): 2.5 min on 16 vCPUs (Intel Xeon).", "Together these used 62 vCPU-minutes."]}}